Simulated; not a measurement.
{"formula": "CoSn(SO4)2", "space_group": "P-1", "property": "dielectric response", "method": {"name": "r²SCAN+U (U = 2.3 eV on Co) finite displacements for the vibrations and the Born charges, by forces and Berry phases, and HSE06 perturbation theory for the electronic permittivity, at 0 K, in its magnetic order", "program": "dft", "known_error": "In our tests of this method on magnetic insulators in which HSE06 gave a value, most of them with a U, the electronic permittivity was typically 5% from the measured one (12 crystals, whose mean errors reached 10%), and the static one typically 7% (15, many measured at room temperature, whose mean errors reached 21%)."}, "notes": ["Perturbation theory here doesn't take r²SCAN with spin, so the electronic permittivity is HSE06's, on the same structure.", "The indices and the reflectance, at normal incidence, hold well below the gap and above the vibrations, and the polarisability is by Clausius and Mossotti's relation. A single permittivity is a mean over directions, and the single index and the reflectance follow from the mean electronic permittivity. The principal indices are listed lowest first, and the birefringence is their spread.", "Tensors have x along a and y in the plane of a and b, and a Born tensor is that of the atom at its site's listed position, with a row for each direction of the field. An element's sites are numbered in the structure's order.", "The listed frequencies are harmonic, at Γ and transverse, with each degenerate set given once, and a negative one is imaginary. Stability away from Γ wasn't calculated.", "The values leave out spin–orbit coupling.", "The remaining notes are on the crystal's structure and ground state.", "The crystal's structure is within 0.1 Å of space group C2/m.", "In our tests on oxides, the gap in r²SCAN with a U missed measured ones by 0.5 eV on average, and was about as often too wide as too narrow.", "r²SCAN+U can choose the wrong magnetic order, or give one to a crystal that really has none.", "With a U, an order of the d orbitals can distort a crystal far more than it really does."], "values": {"static_permittivity": null, "electronic_permittivity": 3.12, "ionic_permittivity": null, "refractive_index": 1.77, "principal_refractive_indices": [1.749, 1.773, 1.779], "birefringence": 0.031, "reflectance_below_the_gap": 0.077, "electronic_polarisability_Å3_per_formula_unit": 15.5, "static_permittivity_tensor": null, "electronic_permittivity_tensor": [[3.09, -0.04, -0.02], [-0.04, 3.14, 0], [-0.02, 0, 3.14]], "born_charges_e": [{"site": "Co", "mean": 2.53, "tensor": [[2.49, 0.11, 0.17], [0.11, 2.41, 0.2], [-0.38, -0.18, 2.7]]}, {"site": "Sn", "mean": 3.53, "tensor": [[3.27, -0.03, -0.06], [-0.02, 3.26, -0.03], [0.53, 0.34, 4.07]]}, {"site": "S", "mean": 4.06, "tensor": [[4.07, -0.39, 0.07], [-0.45, 4.5, 0.06], [-0.39, -0.23, 3.62]]}, {"site": "O1", "mean": -1.9, "tensor": [[-0.87, 0.18, -0.19], [0.26, -3.16, 0.16], [-0.07, 0.18, -1.67]]}, {"site": "O2", "mean": -1.57, "tensor": [[-1.65, -0.45, 0.7], [-0.43, -1.31, 0.46], [0.83, 0.56, -1.75]]}, {"site": "O3", "mean": -1.88, "tensor": [[-2.59, 1.0, 0.1], [0.94, -1.39, -0.26], [0.18, -0.16, -1.66]]}, {"site": "O4", "mean": -1.75, "tensor": [[-1.84, -0.38, -0.73], [-0.38, -1.48, -0.5], [-0.63, -0.43, -1.93]]}], "infrared_active_frequencies_cm-1": [-14, 29, 84, 113, 141, 152, 204, 229, 300, 430, 456, 578, 587, 644, 976, 1006, 1047, 1166], "permittivity_that_each_adds": null, "other_optical_frequencies_cm-1": [101, 129, 147, 154, 226, 290, 429, 474, 582, 588, 661, 983, 1005, 1074, 1218], "highest_polar_longitudinal_frequency_cm-1": 1255}, "structure": {"cell": {"a": 4.807, "b": 4.83, "c": 7.403, "alpha": 87.06, "beta": 86.69, "gamma": 65.9}, "sites": [["Co", "1a", 0, 0, 0], ["Sn", "1b", 0, 0, 0.5], ["S", "2i", 0.3674, 0.3687, 0.7787], ["O", "2i", 0.237, 0.7078, 0.7876], ["O", "2i", 0.2472, 0.2459, 0.9327], ["O", "2i", 0.2934, 0.7509, 0.2123], ["O", "2i", 0.2984, 0.2942, 0.6001]], "relaxed_in": "r²SCAN+U (U = 2.3 eV on Co)", "starting_structure": "a calculated one from the Alexandria database"}, "ground_state": {"method": "r²SCAN+U", "program": "dft", "energy_above_hull_meV_per_atom": 49, "magnetic_order": "antiferromagnetic"}, "notes_on_the_results": {"notes": ["The static permittivity is too unsure to count as a result. A polar vibration, at 14i cm⁻¹, is too near zero to tell whether the crystal would distort, since for such a vibration a real frequency under 25 cm⁻¹ can't be told from an imaginary one. From the electrons and the real vibrations alone, the static permittivity would be principal values of 11.0, 12.6 and 76.4, with a mean of 33.3. That leaves out a polar vibration that came out imaginary or at zero, so a real crystal's value may be far higher for a field along that vibration's dipole.", "The lowest optical vibration's kinetic energy is 46% O and 45% Sn, and the highest one's 57% O and 43% S.", "By site, the lowest vibration's kinetic energy is 45% Sn, 23% O4 and 12% O3.", "The structure's symmetry forbids piezoelectricity.", "A comparison in PBEsol, with a U of 3.32 eV on Co, on the crystal relaxed again, gave no result. One of its runs stopped before its end. That relaxation, and any run in PBEsol with phonons or Berry phases, count in this record's times, but not in its values.", "The remaining notes are on the crystal's structure and ground state.", "The crystal's relaxation began in space group C2/m with 12 atoms in the primitive cell, and didn't keep that symmetry."]}, "run_times": {"this_property": ["r²SCAN+U finite-difference Γ-point phonons with their ground state (24 atoms, 45 k-points, spin-polarised): 21 min on 16 vCPUs (Intel Xeon).", "r²SCAN+U single point with Berry-phase polarisation, 37 runs (24 atoms, 45 k-points, spin-polarised): 16 to 90 s each on 16 vCPUs (Intel Xeon), summing to 32 min.", "HSE06 single point (24 atoms, 12 k-points, spin-polarised): 9.2 min on 16 vCPUs (Intel Xeon).", "HSE06 DFPT permittivity and Born charges with their ground state (24 atoms, 12 k-points, further k-points of its own for the field's response, spin-polarised): 4.2 min on 32 vCPUs (Intel Xeon).", "PBEsol+U single point, 2 runs (24 atoms, 45 k-points, spin-polarised): 10 s each on 16 vCPUs.", "PBEsol+U single point, 2 runs (24 atoms, 16 k-points, spin-polarised, light settings): 14 to 16 s each on 4 vCPUs (AMD EPYC).", "PBEsol+U search for the lowest filling of the orbitals, 2 runs (24 atoms, 12 k-points, spin-polarised, light settings): 13 s to 2.2 min each on 4 vCPUs (AMD EPYC).", "PBEsol+U relaxation, 2 runs (24 atoms, spin-polarised): 22 s (128 k-points, 2 steps) and 27 s (45 k-points, 8 steps) on 16 vCPUs (AMD EPYC).", "PBEsol+U single point with band energies, 2 runs (24 atoms, 128 k-points, spin-polarised): 20 s (bands at 30 k-points) and 38 s (bands at 146 k-points) on 16 vCPUs (AMD EPYC).", "PBEsol+U DFPT Γ-point phonons, permittivity and Born charges with their ground state, unfinished (24 atoms, 54 k-points, spin-polarised): 1.8 h on 16 vCPUs (Intel Xeon).", "Together these used 49 vCPU-hours."]}}